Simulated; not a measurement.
{"formula": "Mg3Cd", "space_group": "P6_3/mmc", "property": "Seebeck coefficient against doping and temperature", "of": {"carriers": "holes"}, "method": {"name": "Boltzmann equation at a constant relaxation time, on r²SCAN's bands with spin–orbit coupling", "program": "The DFT code and BoltzTraP2 26.3.1", "known_error": "In our tests on six undoped semimetals at 300 K, it had the wrong sign in four, and missed the measured coefficients by 9 to 177 μV/K. In later tests with the DFT code on ScAs and WSi₂, whose bands overlap by over 1 eV, it had the right signs, and missed their small coefficients by up to 7 μV/K. Our only test on a doped crystal whose bands overlap by over 0.1 eV in r²SCAN was Cu₃SbSe₄, which is really a semiconductor, and there it missed measured coefficients by up to 340 μV/K."}, "notes": ["Each mass is that of one parabolic band with as many holes and the same conductivity or Seebeck coefficient. Those are of the holes alone, and count the undoped crystal's own among them.", "The values without an axis are for grains of all orientations side by side.", "While one sign of carrier conducts, the coefficient depends on how the relaxation time changes with energy, and not on its length. The second set of values has scattering in proportion to the density of states, which in doped crystals missed measurements by more, nearly always falling short, and sometimes had the wrong sign. Among undoped semimetals it had the measured sign in CoSi, NbP, NbAs, TaAs and ScAs, but on r²SCAN's bands not in Fe₂VAl.", "Doping only moves the Fermi level in the static crystal's bands, which is crude at 10²¹ per cm³. Phonon drag and polarons are left out, and whether the crystal can be so doped or so heated isn't calculated."], "caution": "Some of these results are doubtful; see the notes after them.", "structure": {"cell": {"a": 6.295, "c": 4.978}, "sites": [["Mg", "6h", 0.8314, 0.6628, 0.25], ["Cd", "2c", "1/3", "2/3", 0.25]], "relaxed_in": "r²SCAN", "starting_structure": "a calculated one from the Materials Project"}, "values": {"seebeck_coefficient_microvolt_per_K": null}, "ground_state": {"method": "r²SCAN", "program": "dft", "energy_above_hull_meV_per_atom": 0, "magnetic_order": "none"}, "notes_on_the_results": {"notes": ["The interpolation misses further points by about 14 meV and puts a band edge 77 meV beyond every calculated level, which is more than our check allows. So the figures are only a guide, and aren't counted as this crystal's values.", "The undoped crystal's own electrons and holes change the coefficient by 10 μV/K or more up to 10²¹ per cm³ at 300 K, up to 10²¹ at 600 K and up to 10²¹ at 900 K, and the second set's often at heavier doping and lower temperature too. Those values hang on the overlap, and on giving electrons and holes the same relaxation time. r²SCAN can close a real gap.", "The bands have an overlap of 2.01 eV, against an overlap of 2.03 eV without spin–orbit coupling. A narrow gap or an overlap can change much with the method, and these results with it.", "Within 0.3 eV of their top, the valence bands have maxima at a point near k = (0.46, 0, 0.07) (6 valleys), at a point near k = (0.19, 0.19, 0) (6 valleys, 0.02 eV lower) and at a point near k = (0.5, 0, 0.08) (6 valleys, 0.04 eV lower). Here k is in the reciprocal axes of the conventional cell. Valleys with a barrier of under 15 meV between them count as one.", "BoltzTraP2 interpolated the bands from 676 k-points that symmetry leaves distinct, and misses further points in and around the overlap by about 14 meV.", "If the real crystal has a gap, even HSE06 may leave it too narrow or closed, since the structure was relaxed without one, which can move the bonds that set it.", "The undoped values hang on the overlap, and the coefficient above all on the assumption that electrons and holes have the same relaxation time. At 300 K the two sets disagree even in its sign, so the bands alone don't settle it.", "The highest power factor is sought among the dopings of 10¹⁷ to 10²¹ per cm³ that give the coefficient the carriers' own sign, and leave the Fermi level within 0.5 eV of the overlap. At 600 and 900 K it is still rising at one of those limits. At 300, 600 and 900 K its coefficient is under 100 μV/K in size, so the carriers' own conduction of heat would leave a poor thermoelectric."]}, "run_times": {"this_property": ["r²SCAN+SOC single point with band energies, 4 runs (8 atoms, 441 k-points): from 13 s (bands at 35 k-points) to 46 s (bands at 256 k-points) on 16 vCPUs (AMD EPYC), summing to 1.9 min.", "BoltzTraP2, band interpolation and Boltzmann transport (8 atoms, 12 bands, 676 irreducible k-points): 35 s on 4 vCPUs (AMD EPYC).", "BoltzTraP2, band interpolation and search for valleys (8 atoms, 12 bands, 676 irreducible k-points): 29 s on 4 vCPUs (AMD EPYC).", "Together these used 35 vCPU-minutes."]}}